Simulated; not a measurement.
{"material": "PtSn₂ on diamond(111)", "family": "contacts to diamond", "design": {"semiconductor": "diamond", "face": "(111)", "contact": "PtSn2", "termination": null}, "name": "PtSn₂ on diamond(111)", "semiconductor": "diamond", "semiconductor_face": "(111)", "contact": "PtSn2", "contact_structure": "relaxed from COD 1539835", "contact_space_group": "Fm-3m", "spin": "none, so any magnetic order is left out", "terminating_element": null, "segregated_element": null, "method": "Periodic cells of alternating semiconductor and contact, each with two interfaces and its own orientation of the contact, which takes the strain. The learned potential PET-MAD chose each cell's endings and arrangement. Our DFT code then relaxed all but the semiconductor's middle in r²SCAN (PAW, 480 eV). A barrier joins r²SCAN's Fermi level to the bulk's HSE06 band edges through the electrostatic potential in that middle, with spin–orbit coupling in the valence edge. It and the interface energy are means of the cell's two interfaces. The interface energy is against the bulk semiconductor and the strained contact, whose strain energy is the learned potential's, at the chemical potentials given, and against the pure element for any added atoms. A relaxation has settled once its forces are under 0.12 eV/Å and the next step promises under 0.03 eV, or once they are under 0.35 eV/Å and two steps have gained under 0.03 eV.", "check_against_measurements": {"summary": "This method failed its comparison with measurements on such contacts. Against published hole barriers of 38 contacts on bare or terminated diamond, it was 0.62 eV off (root mean square), and 0.31 eV too high on average. The difference between two contacts or terminations was 0.66 eV off, which ties with the 0.67 eV of predicting none. Compounds and interface energies are unchecked. That comparison came before terminated faces were made to keep their order, and a rerun of most of those cases was no better. The calculated gap is 5.30 eV, against a measured 5.47 (as quoted by Baumann and Nemanich, Journal of Applied Physics 83, 2072, 1998). So these values are this method's, and aren't known to be a real contact's.", "properties": {}}, "notes": ["with one cell, the barrier is that of the arrangement found, and another search could give a different one", "every interface is clean and at 0 K; the search lets the outer 3 to 4 Å of each crystal mix, which for a reactive metal can take up most or all of the contact, as that may be only 11 Å thick", "the search is short and can miss the lowest arrangement, and the barriers have no image lowering or band bending", "the k-mesh is shifted to leave out the zone's centre, so states at a band's very edge aren't sampled; a negative barrier means that the Fermi level lies in the band, and its size is rough", "VASP supplied the band edges' small steps from the k-mesh to the true extrema, and the spin–orbit shift"], "electron_barrier_eV": 3.98, "hole_barrier_eV": 1.32, "hse06_band_gap_eV": 5.3, "interface_energy_J_per_m2": 3.85, "values_are": "means over the cells", "cells_without_a_result": 0, "barrier_standard_error_eV": 0.14, "barrier_standard_error_is": "from the 0.14 eV by which such a contact's cells usually scatter", "chemical_potentials_against_the_elements_eV": {"C": 0.0, "Pt": -0.78, "Sn": -0.39}, "cells": [{"contact_face": "(111)", "contact_strains_percent": [-4.8, -4.8], "area_angstrom2": 32.9, "formula": "C108Pt8Sn12", "electron_barrier_eV": 3.98, "hole_barrier_eV": 1.32, "interface_energy_J_per_m2": 3.85, "k_mesh": [6, 4, 1], "largest_force_eV_per_angstrom": 0.108, "relaxation_settled": true, "thickest_mixed_layer_angstrom": 0.0, "contact_atoms": 20, "contact_atoms_over_3.6_angstrom_from_the_semiconductors": 12, "structure_from_the_learned_potential": {"lattice_angstrom": [[0.0, 4.361, 0.0], [-7.553, 0.0, 0.0], [-1.264, 0.723, 32.339]], "species": ["Sn", "Sn", "Sn", "Sn", "Pt", "Pt", "C", "C", "C", "C", "C", "C", "C", "C", "C", "C", "C", "C", "C", "C", "C", "C", "C", "C", "C", "C", "C", "C", "C", "C", "C", "C", "C", "C", "C", "C", "C", "C", "C", "C", "C", "C", "C", "C", "C", "C", "C", "C", "C", "C", "C", "C", "C", "C", "C", "C", "C", "C", "C", "C", "C", "C", "C", "C", "C", "C", "C", "C", "C", "C", "C", "C", "C", "C", "C", "C", "C", "C", "C", "C", "C", "C", "C", "C", "C", "C", "C", "C", "C", "C", "C", "C", "C", "C", "C", "C", "C", "C", "C", "C", "C", "C", "C", "C", "C", "C", "C", "C", "C", "C", "C", "C", "C", "C", "Pt", "Pt", "Sn", "Sn", "Sn", "Sn", "Pt", "Pt", "Sn", "Sn", "Sn", "Sn", "Pt", "Pt"], "cartesian_positions_angstrom": [[-1.256, 3.643, -13.066], [-5.033, 1.463, -13.065], [-6.294, 3.644, -11.159], [-2.518, 1.462, -11.16], [-5.038, 1.464, -10.276], [-1.262, 3.642, -10.277], [-3.831, 0.748, -8.474], [-6.244, 0.76, -8.478], [-2.474, 2.941, -8.48], [-1.251, 0.674, -8.478], [-0.052, 2.934, -8.474], [-5.029, 2.852, -8.475], [0.005, 1.455, -8.094], [-3.777, 3.634, -8.092], [-6.292, 3.635, -8.082], [-2.519, 1.453, -8.088], [-5.035, 1.456, -7.879], [-1.261, 3.636, -7.881], [-6.29, 3.632, -6.431], [-3.774, 3.637, -6.437], [-7.557, 1.45, -6.436], [-2.519, 1.46, -6.437], [-1.258, 3.633, -6.368], [-5.036, 1.458, -6.368], [-3.772, 2.191, -5.914], [-5.03, 4.358, -5.914], [-6.309, 2.179, -5.91], [0.009, 0.003, -5.912], [-2.525, 0.007, -5.915], [-1.258, 2.173, -5.911], [-3.767, 2.181, -4.369], [-5.03, 4.35, -4.366], [-2.521, -0.001, -4.369], [-6.295, 2.178, -4.364], [-7.546, -0.002, -4.367], [-1.256, 2.17, -4.366], [-3.772, 0.726, -3.855], [-5.031, 2.901, -3.854], [-1.257, 0.722, -3.856], [-2.514, 2.904, -3.855], [-6.291, 0.72, -3.856], [-7.55, 2.902, -3.856], [-3.777, 0.727, -2.313], [-5.036, 2.907, -2.313], [-1.259, 0.727, -2.313], [-2.518, 2.907, -2.313], [-6.294, 0.727, -2.313], [-7.553, 2.907, -2.313], [-2.518, 1.454, -1.799], [-3.777, 3.634, -1.799], [0.0, 1.454, -1.799], [-1.259, 3.634, -1.799], [-5.036, 1.454, -1.799], [-6.294, 3.634, -1.799], [-2.518, 1.454, -0.257], [-3.777, 3.634, -0.257], [0.0, 1.454, -0.257], [-1.259, 3.634, -0.257], [-5.036, 1.454, -0.257], [-6.294, 3.634, -0.257], [-1.259, 2.18, 0.257], [-2.518, 4.361, 0.257], [-6.294, 2.18, 0.257], [0.0, 4.361, 0.257], [-3.777, 2.18, 0.257], [-5.036, 4.361, 0.257], [-1.259, 2.18, 1.799], [-2.518, 4.361, 1.799], [-6.294, 2.18, 1.799], [0.0, 4.361, 1.799], [-3.777, 2.18, 1.799], [-5.036, 4.361, 1.799], [0.0, 2.907, 2.313], [-1.259, 0.727, 2.313], [-5.036, 2.907, 2.313], [-6.294, 0.727, 2.313], [-2.518, 2.907, 2.313], [-3.777, 0.727, 2.313], [0.006, 2.906, 3.852], [-1.254, 0.727, 3.856], [-5.038, 2.906, 3.856], [-6.291, 0.729, 3.853], [-2.515, 2.91, 3.857], [-3.773, 0.73, 3.852], [-5.026, 1.45, 4.365], [-6.295, 3.642, 4.368], [-1.246, 3.632, 4.365], [0.001, 1.452, 4.367], [-2.512, 1.46, 4.366], [-3.782, 3.634, 4.365], [-6.293, 3.64, 5.915], [-3.787, 3.628, 5.913], [-0.015, 1.453, 5.917], [-5.039, 1.453, 5.911], [-2.52, 1.459, 5.913], [-1.248, 3.627, 5.912], [-2.515, -0.003, 6.361], [-6.3, 2.181, 6.381], [-0.003, 0.002, 6.438], [-3.783, 2.177, 6.433], [-1.27, 2.182, 6.439], [-5.037, 4.365, 6.438], [-2.519, -0.007, 7.875], [-6.29, 2.178, 7.891], [-1.261, 2.175, 8.081], [-5.038, 4.356, 8.082], [-3.778, 2.176, 8.091], [-7.555, -0.003, 8.096], [-5.08, 2.873, 8.48], [-7.504, 2.875, 8.475], [-3.725, 0.695, 8.472], [-2.522, 2.96, 8.479], [-1.31, 0.69, 8.474], [-6.298, 0.782, 8.478], [-6.294, 2.188, 10.284], [-2.518, 0.008, 10.283], [-5.036, 0.007, 11.164], [-1.259, 2.187, 11.164], [-6.291, 2.184, 13.073], [-2.515, 0.003, 13.073], [-1.255, 2.184, 14.174], [-5.032, 0.003, 14.174], [-3.774, 2.185, 15.243], [-7.551, 0.004, 15.243], [-1.259, 2.186, 17.103], [-5.035, 0.006, 17.103], [-7.553, 0.006, 18.171], [-3.776, 2.186, 18.17]]}, "structure_relaxed_in_r2scan": {"lattice_angstrom": [[0.0, 4.361, 0.0], [-7.553, 0.0, 0.0], [-1.223, 0.724, 32.275]], "species": ["Sn", "Sn", "Sn", "Sn", "Pt", "Pt", "C", "C", "C", "C", "C", "C", "C", "C", "C", "C", "C", "C", "C", "C", "C", "C", "C", "C", "C", "C", "C", "C", "C", "C", "C", "C", "C", "C", "C", "C", "C", "C", "C", "C", "C", "C", "C", "C", "C", "C", "C", "C", "C", "C", "C", "C", "C", "C", "C", "C", "C", "C", "C", "C", "C", "C", "C", "C", "C", "C", "C", "C", "C", "C", "C", "C", "C", "C", "C", "C", "C", "C", "C", "C", "C", "C", "C", "C", "C", "C", "C", "C", "C", "C", "C", "C", "C", "C", "C", "C", "C", "C", "C", "C", "C", "C", "C", "C", "C", "C", "C", "C", "C", "C", "C", "C", "C", "C", "Pt", "Pt", "Sn", "Sn", "Sn", "Sn", "Pt", "Pt", "Sn", "Sn", "Sn", "Sn", "Pt", "Pt"], "cartesian_positions_angstrom": [[-1.266, 3.636, -13.029], [-5.043, 1.456, -13.029], [-6.293, 3.636, -11.132], [-2.516, 1.455, -11.131], [-5.042, 1.457, -10.278], [-1.264, 3.637, -10.278], [-3.83, 0.752, -8.472], [-6.248, 0.762, -8.466], [-2.471, 2.94, -8.466], [-1.256, 0.672, -8.47], [-0.052, 2.932, -8.47], [-5.03, 2.853, -8.47], [-0.002, 1.454, -8.09], [-3.776, 3.636, -8.092], [-6.294, 3.636, -8.087], [-2.52, 1.455, -8.087], [-5.035, 1.456, -7.868], [-1.259, 3.636, -7.868], [-6.293, 3.634, -6.444], [-3.777, 3.633, -6.443], [-7.552, 1.453, -6.441], [-2.517, 1.454, -6.444], [-1.259, 3.635, -6.372], [-5.034, 1.455, -6.372], [-3.771, 2.183, -5.918], [-5.035, 4.357, -5.917], [-6.298, 2.183, -5.917], [0.005, 0.002, -5.917], [-2.524, 0.003, -5.918], [-1.258, 2.176, -5.918], [-3.771, 2.185, -4.368], [-5.036, 4.355, -4.367], [-2.524, 0.005, -4.368], [-6.301, 2.185, -4.368], [-7.547, 0.004, -4.367], [-1.259, 2.174, -4.369], [-3.777, 0.728, -3.856], [-5.036, 2.908, -3.856], [-1.259, 0.728, -3.856], [-2.518, 2.908, -3.856], [-6.294, 0.728, -3.856], [-7.554, 2.908, -3.856], [-3.777, 0.727, -2.313], [-5.036, 2.907, -2.313], [-1.259, 0.727, -2.313], [-2.518, 2.907, -2.313], [-6.294, 0.727, -2.313], [-7.553, 2.907, -2.313], [-2.518, 1.454, -1.799], [-3.777, 3.634, -1.799], [0.0, 1.454, -1.799], [-1.259, 3.634, -1.799], [-5.036, 1.454, -1.799], [-6.294, 3.634, -1.799], [-2.518, 1.454, -0.257], [-3.777, 3.634, -0.257], [0.0, 1.454, -0.257], [-1.259, 3.634, -0.257], [-5.036, 1.454, -0.257], [-6.294, 3.634, -0.257], [-1.259, 2.18, 0.257], [-2.518, 4.361, 0.257], [-6.294, 2.18, 0.257], [0.0, 4.361, 0.257], [-3.777, 2.18, 0.257], [-5.036, 4.361, 0.257], [-1.259, 2.18, 1.799], [-2.518, 4.361, 1.799], [-6.294, 2.18, 1.799], [0.0, 4.361, 1.799], [-3.777, 2.18, 1.799], [-5.036, 4.361, 1.799], [0.0, 2.907, 2.313], [-1.259, 0.727, 2.313], [-5.036, 2.907, 2.313], [-6.294, 0.727, 2.313], [-2.518, 2.907, 2.313], [-3.777, 0.727, 2.313], [-0.0, 2.907, 3.856], [-1.261, 0.726, 3.856], [-5.037, 2.907, 3.856], [-6.295, 0.727, 3.856], [-2.52, 2.908, 3.856], [-3.778, 0.726, 3.856], [-5.03, 1.45, 4.367], [-6.295, 3.641, 4.367], [-1.254, 3.629, 4.368], [-0.008, 1.45, 4.367], [-2.52, 1.461, 4.368], [-3.785, 3.63, 4.368], [-6.296, 3.639, 5.918], [-3.783, 3.63, 5.917], [-0.005, 1.451, 5.916], [-5.029, 1.452, 5.917], [-2.518, 1.457, 5.918], [-1.256, 3.632, 5.917], [-2.52, -0.002, 6.374], [-6.294, 2.18, 6.371], [-0.002, 0.001, 6.441], [-3.776, 2.181, 6.443], [-1.259, 2.18, 6.443], [-5.036, 4.362, 6.444], [-2.518, -0.001, 7.87], [-6.296, 2.179, 7.867], [-1.259, 2.179, 8.086], [-5.037, 4.359, 8.086], [-3.778, 2.18, 8.092], [-7.552, -0.0, 8.091], [-5.084, 2.874, 8.466], [-7.502, 2.882, 8.469], [-3.726, 0.701, 8.47], [-2.523, 2.962, 8.47], [-1.305, 0.693, 8.466], [-6.299, 0.783, 8.47], [-6.29, 2.179, 10.277], [-2.514, -0.002, 10.277], [-5.039, -0.0, 11.13], [-1.263, 2.18, 11.13], [-6.29, 2.18, 13.029], [-2.513, -0.0, 13.029], [-1.259, 2.178, 14.163], [-5.036, -0.002, 14.163], [-3.778, 2.178, 15.208], [-7.554, -0.002, 15.208], [-1.226, 2.181, 17.068], [-5.002, 0.001, 17.068], [-7.521, 0.001, 18.113], [-3.744, 2.181, 18.113]]}}], "notes_on_the_results": {"notes": ["the chemical potentials given are in the middle of the range that the two crystals allow; the search could add or remove atoms at those, as if from a reservoir, and the interface energy includes what that gained; had the two crystals been their only source, with pure elements left over, the same cells would give about 4.2 J/m², or less if those elements reacted in turn"]}, "run_times": ["structure search with the learned potential PET-MAD (128 atoms): 967 s on 16 vCPUs (AMD EPYC).", "r²SCAN relaxation in our DFT code (128 atoms): 196 s on 16 vCPUs (AMD EPYC).", "r²SCAN single point in our DFT code (128 atoms): 96 s on 16 vCPUs (AMD EPYC)."]}